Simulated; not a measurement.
{"reaction": "GaI3 + H2O → GaI2(OH) + HI", "what": "Exchange of I in gallium triiodide with H2O, in the gas", "ligands": {"OH": "hydroxo"}, "about": "Each species is calculated as one uncharged molecule in vacuum, in its lowest form found, whatever its form in a real solid, liquid or vapour. Molecules are chosen to fill series, and some have never been made.", "series": ["Exchange of I in MI3 with H2O, in the gas", "Exchange of X in GaX3 with H2O, in the gas", "Exchange of I in GaI3 with a co-reactant, in the gas"], "method": {"program": "The DFT code, in Gaussian basis sets, with all electrons and scalar relativity (X2C).", "structures": "Shapes, conformers and spins were searched with the learned potential OrbMol-v2. The lowest few of each spin were then relaxed in PBE0-D3(BJ), which also gave the harmonic vibrations. That used x2c-TZVPPall on C and H, and the energies' basis on other atoms.", "energies": "Single points on those structures, each with a search for lower electronic states, in x2c-TZVPPall (quadruple zeta from K on) with added diffuse functions, and with no counterpoise correction. Open shells are unrestricted, and so is a singlet where that lowers it. Each species has the spin that is lowest in ωB97M-V, which is the main method. ωB97M(2) is a double hybrid.", "CCSD(T)": "On restricted Hartree–Fock orbitals, in x2c-TZVPPall, plus MP2's change on going to x2c-QZVPPall with added diffuse functions. Hf to Hg instead have cc-pwCVTZ-PP and cc-pwCVQZ-PP, with core potentials. The valence is correlated, with any shells just under it, and the rest is frozen. It isn't extrapolated to a complete basis.", "thermal_terms": "An ideal gas at 1 bar, of rigid rotors with PBE0-D3(BJ)'s unscaled harmonic vibrations. The entropy of modes under about 100 cm⁻¹ is damped by Grimme's formula. Only one conformer counts, so entropies and free energies of floppy molecules are rough. All the methods share these terms, and the spin–orbit shift.", "charges_and_bond_orders": "Intrinsic charges and spin populations come from the DFT code's own form of intrinsic atomic orbitals, and bond orders are Wiberg–Mayer indices in similar orbitals.", "spin_orbit_coupling": "Its shift is that of self-consistent two-component PBE0, in a triple-zeta basis with spin–orbit core potentials on heavy atoms. A light degenerate radical has its first-order lowering instead, and a free F, Cl or Br atom has its hydride's shift plus that lowering (an atom's from the DFT code's built-in PBE atom)."}, "check_against_measurements": "This reaction counts as unchecked, as the check had too few cases like it. On 30 measured exchange enthalpies (nearly all the mean, per ligand, of replacing all of a centre's halides, methyls or hydrides with HF or water), ωB97M-V is off by a mean of 5 kJ/mol (11%), and passes the marks that were set beforehand.", "check_of_the_search": "Of 139 random reactions that were searched again, with 2.5 times the effort and other random starts, 0 of 263 species and 2 of 32 saddles came out over 4 kJ/mol lower. The largest fall in a barrier was 41 kJ/mol (13%). The reaction enthalpies moved by a mean of 0.1 kJ/mol (0.04%). That leaves out 1 whose repeat hadn't ended.", "products_less_reactants": {"enthalpy_at_298_K_kJ_per_mol": {"ωB97M-V": 66.1, "PBE0-D3(BJ)": 75.5, "r²SCAN-D4": 64.7, "ωB97M(2)": 67.6, "CCSD(T)": 67.7}, "agreement": "The 5 values agree on its sign. They span 11 kJ/mol, or 16% of ωB97M-V's.", "its_parts_kJ_per_mol": {"ωB97M-V electronic energy": 74.7, "spin–orbit shift": 1.7, "PBE0-D3(BJ) zero-point energy": -8.5, "heating to 298 K": -1.9}, "PBE0-D3(BJ)_entropy_at_298_K_J_per_mol_K": 13, "ωB97M-V_Gibbs_energy_at_1_bar_kJ_per_mol": {"298 K": 62, "500 K": 58, "700 K": 53}, "D3(BJ)_dispersion's_part_of_PBE0's_value_kJ_per_mol": 4.3}, "barrier": {"path": "One step, in the reactant's spin, in which one molecule of the co-reactant binds to the centre, and passes a hydrogen to the leaving ligand's donor atom. No other mechanism was searched, and one may be faster. Any complex of the two reactants isn't calculated here. Where a Lewis acid meets a base such as NH3 or H2O, the barrier from their complex can be higher by 100 kJ/mol or more.", "search": "It's the lowest found in 16 tries with the learned potential OrbMol-v2, refined in PBE0-D3(BJ). It was followed downhill to both sides in PBE0-D3(BJ) too.", "check_against_measurements": "This kind of step is unchecked, as the check had no such case. A check on 9 measured activation energies (of β-hydride elimination from alkyls of B, Al and Ga, and of the decay of SiH4, Si2H6 and GeH4) missed its marks, as only 5 gave a saddle in PBE0. With ωB97M-V added for such saddles, 9 of the same cases give one, and ωB97M-V is off by a mean of 10 kJ/mol (6.3%), and most on Si2H6, whose saddle lies under its products. Its changes between like molecules are 83% off, and too few are clear for a verdict.", "notes": ["In enthalpy the saddle lies below the separate products, so parting those takes more than this barrier."], "from_the_separate_reactants_to_the_saddle_without_tunnelling": {"enthalpy_at_298_K_kJ_per_mol": {"ωB97M-V": 55.4, "PBE0-D3(BJ)": 55.6, "r²SCAN-D4": 46.0, "ωB97M(2)": 56.9, "CCSD(T)": 56.4}, "agreement": "The 5 values agree on its sign. They span 11 kJ/mol, or 20% of ωB97M-V's.", "its_parts_kJ_per_mol": {"ωB97M-V electronic energy": 64.3, "spin–orbit shift": 1.8, "PBE0-D3(BJ) zero-point energy": -6.6, "heating to 298 K": -4.3}, "PBE0-D3(BJ)_entropy_at_298_K_J_per_mol_K": -131, "ωB97M-V_Gibbs_energy_at_1_bar_kJ_per_mol": {"298 K": 94, "500 K": 122, "700 K": 149}, "D3(BJ)_dispersion's_part_of_PBE0's_value_kJ_per_mol": -8.1}, "saddle_in_PBE0-D3(BJ)": {"imaginary_wavenumber_cm⁻¹": 165, "breaking": [{"bond": "O–H", "length_Å": 1.768, "order": 0.11}, {"bond": "Ga–I", "length_Å": 3.069, "order": 0.3}], "forming": [{"bond": "I–H", "length_Å": 1.667, "order": 0.84}, {"bond": "Ga–O", "length_Å": 1.817, "order": 0.7}], "moving_hydrogen's_intrinsic_charge_e": 0.14, "centre's_intrinsic_charge_e": 0.53, "atoms_Å": "Ga 0.000 0.000 0.000; I -1.866 -1.621 -0.083; I 1.866 -0.968 2.236; I 1.552 0.375 -1.870; O -0.153 1.341 1.218; H 0.993 0.451 2.228; H -1.023 1.361 1.625"}}, "rates": {"method": "Transition-state theory for this one path, with no tunnelling or recrossing, for a free precursor molecule in 100 Pa of the co-reactant. It's capped where the step or its reverse would outrun the collisions of hard spheres 5 Å across. Where the two bind by over about 90 kJ/mol, most of the precursor can be held as their complex, and reacts more slowly than this. It's the forward rate alone, in the high-pressure limit, so a small molecule at a reactor's pressure can be far slower, and a surface far faster. The rates aren't checked against measurements, and an error of 10 kJ/mol changes one 8-fold at 300 °C. The methods share their entropies, whose error can be tenfold too, and isn't in the spread.", "200 °C": {"log10_of_the_rate_per_s": {"ωB97M-V": -3.0, "PBE0-D3(BJ)": -3.1, "r²SCAN-D4": -2.0, "ωB97M(2)": -3.2, "CCSD(T)": -3.2}, "spread_across_methods_in_powers_of_ten": 1.2, "in_ωB97M-V": {"set_by": "the saddle", "ΔH_kJ_per_mol": 56, "log10_of_the_prefactor_of_exp(−ΔH/RT)_per_s": 3.1}}, "300 °C": {"log10_of_the_rate_per_s": {"ωB97M-V": -1.9, "PBE0-D3(BJ)": -1.9, "r²SCAN-D4": -1.1, "ωB97M(2)": -2.1, "CCSD(T)": -2.0}, "spread_across_methods_in_powers_of_ten": 1.0, "in_ωB97M-V": {"set_by": "the saddle", "ΔH_kJ_per_mol": 57, "log10_of_the_prefactor_of_exp(−ΔH/RT)_per_s": 3.3}}, "400 °C": {"log10_of_the_rate_per_s": {"ωB97M-V": -1.1, "PBE0-D3(BJ)": -1.1, "r²SCAN-D4": -0.4, "ωB97M(2)": -1.2, "CCSD(T)": -1.2}, "spread_across_methods_in_powers_of_ten": 0.8, "in_ωB97M-V": {"set_by": "the saddle", "ΔH_kJ_per_mol": 58, "log10_of_the_prefactor_of_exp(−ΔH/RT)_per_s": 3.4}}}, "species": [{"species": "GaI3", "name": "gallium triiodide", "formula": "GaI3", "spin": "singlet", "starts_relaxed": {"by the learned potential": 16, "by DFT, until clearly higher": 3}, "in_PBE0-D3(BJ)": {"bonds_to_the_centre": [{"ligand": "I", "count": 3, "distances_Å": {"Ga–I": 2.462}, "bond_order": 1.11, "relaxed_force_constant_N_per_m": 173, "ligand's_intrinsic_charge_e": -0.09}], "angles_degrees": {"I–Ga–I": [120]}, "centre's_charge_e": {"intrinsic": 0.28, "Bader": 1.08}, "dipole_moment_D": 0.0, "highest_filled_level_eV": -7.79, "orbital_gap_eV": 5.17, "zero_point_energy_kJ_per_mol": 5.7, "entropy_at_298_K_J_per_mol_K": 375, "strongest_harmonic_infrared_bands_[cm⁻¹,km/mol]": [[287, 110]], "atoms_Å": "Ga 0.000 0.000 0.000; I -2.342 -0.759 -0.041; I 1.279 -0.065 2.103; I 1.063 0.825 -2.063"}}, {"species": "H2O", "name": "water", "formula": "H2O", "smiles": "O", "spin": "singlet"}, {"species": "GaI2(OH)", "name": "hydroxodiiodogallium", "formula": "HGaI2O", "spin": "singlet", "starts_relaxed": {"by the learned potential": 24, "by DFT, until clearly higher": 3}, "in_PBE0-D3(BJ)": {"bonds_to_the_centre": [{"ligand": "I", "count": 1, "distances_Å": {"Ga–I": 2.449}, "bond_order": 1.13, "relaxed_force_constant_N_per_m": 182, "ligand's_intrinsic_charge_e": -0.1}, {"ligand": "I", "count": 1, "distances_Å": {"Ga–I": 2.466}, "bond_order": 1.08, "relaxed_force_constant_N_per_m": 171, "ligand's_intrinsic_charge_e": -0.13}, {"ligand": "OH", "count": 1, "distances_Å": {"Ga–O": 1.765}, "bond_order": 0.88, "relaxed_force_constant_N_per_m": 389, "ligand's_intrinsic_charge_e": -0.41}], "angles_degrees": {"I–Ga–I": [123], "I–Ga–O": [117, 120]}, "centre's_charge_e": {"intrinsic": 0.64, "Bader": 1.36}, "dipole_moment_D": 1.02, "highest_filled_level_eV": -7.91, "orbital_gap_eV": 5.78, "zero_point_energy_kJ_per_mol": 39.9, "entropy_at_298_K_J_per_mol_K": 371, "strongest_harmonic_infrared_bands_[cm⁻¹,km/mol]": [[292, 69], [361, 83], [711, 107], [869, 119], [3892, 80]], "atoms_Å": "Ga 0.000 0.000 0.000; I 0.739 -2.269 -0.550; I 1.125 2.022 -0.855; O -1.403 0.163 1.058; H -1.637 1.079 1.227"}}, {"species": "HI", "name": "hydrogen iodide", "formula": "HI", "smiles": "I", "spin": "singlet"}], "run_times": ["search over shapes, conformers and spins, with the learned potential OrbMol-v2, 4 runs (2 to 5 atoms): 10 to 24 s each on 4 vCPUs (AMD EPYC).", "PBE0-D3(BJ) relaxations and vibrations, in the DFT code, 4 runs (2 to 5 atoms): 7 to 376 s each on 4 vCPUs (AMD EPYC).", "single points in four functionals, with PBE0's charges and bond orders, in the DFT code, 4 runs (2 to 5 atoms): 8 to 96 s each on 4 vCPUs (AMD EPYC).", "PBE0 single points without and with spin–orbit coupling, in the DFT code, 5 runs (2 to 7 atoms): 3 to 14 s each on 4 vCPUs (AMD EPYC).", "CCSD(T) in a triple-zeta basis, and MP2 in a quadruple-zeta one, in the DFT code, 3 runs (4 to 7 atoms): 24 to 80 s each on 16 vCPUs (AMD EPYC).", "CCSD(T) in a triple-zeta basis, and MP2 in a quadruple-zeta one, in the DFT code, 2 runs (2 to 3 atoms): 3 s each on 4 vCPUs (AMD EPYC).", "search for the saddle point, with the learned potential OrbMol-v2 (7 atoms): 113 s on 4 vCPUs (AMD EPYC).", "PBE0-D3(BJ) saddle search and vibrations, in the DFT code (7 atoms): 660 s on 8 vCPUs (AMD EPYC).", "single points in four functionals, with PBE0's charges and bond orders, in the DFT code (7 atoms): 84 s on 8 vCPUs (AMD EPYC)."]}